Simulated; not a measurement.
{"formula": "Y7Co2Se2", "space_group": "Imm2", "property": "electric field gradients and quadrupole couplings", "method": {"name": "r²SCAN", "program": "dft", "known_error": "In our tests on 74 crystals, none a known magnet or with a U, 83 quadrupole couplings lay typically 10% from the measured ones, but small ones can be far off, and in four salts with nearly degenerate d orbitals Fe's Mössbauer splittings were mostly 1.6 to 3 times too large."}, "notes": ["The gradients are for atoms at rest. Vzz is the tensor's principal value of largest size. A coupling is the size of eQVzz/h, for the isotope's tabulated quadrupole moment Q (Stone, IAEA, INDC(NDS)-0833, 2021). A site's number counts its element's sites in the structure's order.", "The gradients are those of the magnetic state, whose order, uneven filling of the orbitals or slight distortion can give a site a gradient or an asymmetry that the structure's symmetry forbids. Where it makes a site's atoms differ, the largest is given. An NQR line leaves out the hyperfine field of that order, which would split it.", "The remaining notes are on the crystal's structure and ground state.", "r²SCAN can give a metal moments that are too large, or that the real one lacks, and can choose the wrong order."], "caution": "Some of these results are doubtful; see the notes after them.", "structure": {"cell": {"a": 3.786, "b": 15.473, "c": 9.356}, "sites": [["Y", "2a", 0, 0, 0], ["Y", "4d", 0, 0.1226, 0.4017], ["Y", "4d", 0, 0.3126, 0.609], ["Y", "4d", 0, 0.3641, 0.2515], ["Co", "4d", 0, 0.2415, 0.9007], ["Se", "2a", 0, 0, 0.6514], ["Se", "2b", 0, 0.5, 0.7481]], "relaxed_in": "r²SCAN", "starting_structure": "a guess, made by putting other elements into a known structure and scaling its cell"}, "values": {"sites": {"Y1": {"Vzz_1e21_V_per_m2": 6.14, "asymmetry": 0.24}, "Y2": {"Vzz_1e21_V_per_m2": 4.54, "asymmetry": 0.62}, "Y3": {"Vzz_1e21_V_per_m2": 4.66, "asymmetry": 0.48}, "Y4": {"Vzz_1e21_V_per_m2": 2.3, "asymmetry": 0.3}, "Co": {"Vzz_1e21_V_per_m2": 5.93, "asymmetry": 0.15, "Vzz_axis": "along a", "isotope": "59Co", "quadrupole_coupling_size_MHz": 60.2, "highest_NQR_line_MHz": 12.9}, "Se1": {"Vzz_1e21_V_per_m2": -6.97, "asymmetry": 0.63}, "Se2": {"Vzz_1e21_V_per_m2": 3.42, "asymmetry": 0.89}}}, "ground_state": {"method": "r²SCAN", "program": "dft", "energy_above_hull_meV_per_atom": 32, "magnetic_order": "antiferromagnetic"}, "notes_on_the_results": {"notes": ["By Löwdin's projections, Co's d orbitals hold 7.83 electrons, and dxy + dx²−y² − (dxz + dyz)/2 − dz² is +0.11, with z along the axis of Vzz. These counts move charge from anions to cations, so they compare only between sites with like neighbours, and to about 0.03 electron. A positive imbalance makes Vzz more positive, but uneven p orbitals, which aren't counted, often outweigh it.", "At Y1, Y2, Y3, Y4, Se1 and Se2, a coarser mesh of k-points may change the gradient by up to a quarter, or by 0.04 × 10²¹ V/m² where it is small.", "Where the asymmetry is near 1, Vzz's sign and axis say little."]}, "run_times": {"this_property": ["r²SCAN single point with electric field gradients, with its SCF unconverged, 2 runs (11 atoms, 864 k-points, spin-polarised): 11 to 25 min each on 16 vCPUs (AMD EPYC).", "r²SCAN single point with electric field gradients (11 atoms, 864 k-points, spin-polarised): 11 min on 32 vCPUs (AMD EPYC).", "r²SCAN single point with electric field gradients (11 atoms, 320 k-points, spin-polarised): 9.3 min on 16 vCPUs (AMD EPYC).", "r²SCAN single point (11 atoms, 320 k-points, spin-polarised): 6.5 min on 16 vCPUs (AMD EPYC).", "Together these used 20 vCPU-hours."]}}